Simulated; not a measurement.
{"formula": "Zr2Mn3Fe", "space_group": "C2", "property": "magnetic moments under pressure", "method": {"name": "r²SCAN, from cells of slightly less and more volume with the shape and atoms relaxed, at 0 K", "program": "dft", "known_error": "In our tests of r²SCAN on three strongly magnetic metals, the net moment's fall with pressure was within 12% of the measured one in two of them, but three times too small in YFe₂, and in 29 crystals whose d ln m/d ln V was 1 or more, another meta-GGA found no magnetic order in half, and typically differed by a factor of two in the rest."}, "notes": ["r²SCAN can give V, Cr or Mn moments that are too large, or that the real metal lacks, and may then make it far too soft. In one test, on ten metals in which a third or more of the atoms were of those elements and had at least 1 μB, three bulk moduli were 24 to 43% below the measured ones, and the rest within 18%.", "The remaining notes are on the crystal's structure and ground state.", "r²SCAN puts the magnetic metals Cr, Fe and Co too low in energy beside many of their compounds, so one that has been made can seem unstable, most of all where that element is among its competing phases.", "r²SCAN can give a metal moments that are too large, or that the real one lacks, and can choose the wrong order.", "r²SCAN's large moments on Mn made several metals' volumes over 5% too large in our tests."], "caution": "The crystal's structure or ground state is in some doubt; see the notes after the results.", "values": {"log_moment_slope_with_log_volume": 1.55, "hydrostatic_bulk_modulus_GPa": 88.5}, "structure": {"cell": {"a": 8.918, "b": 5.068, "c": 5.146, "beta": 124.9}, "sites": [["Zr", "4c", 0.1272, 0, 0.8762], ["Mn", "2a", 0, 0.4843, 0], ["Mn", "4c", 0.2473, 0.7112, 0.496], ["Fe", "2b", 0, 0.4713, 0.5]], "relaxed_in": "r²SCAN", "starting_structure": "a calculated one from the Alexandria database"}, "ground_state": {"method": "r²SCAN", "program": "dft", "energy_above_hull_meV_per_atom": 74, "magnetic_order": "antiferromagnetic"}, "notes_on_the_results": {"notes": ["With 2% less and more volume (steps of 0.02 in ln V), and the shape and atoms relaxed, in the same magnetic order, the pressure changes by +1.86 and −1.68 GPa, which is a bulk modulus of 88.5 GPa. Each 1% of volume changes a by 0.33%, b by 0.36% and c by 0.30%, and the angles too.", "The integral of the spin density's size, which is 2.22 μB per atom, changes by −3.11% when squeezed and by +3.07% when stretched, so d ln m/d ln V is 1.55.", "The remaining notes are on the crystal's structure and ground state.", "The crystal's relaxation began in space group R-3m with 6 atoms in the primitive cell, and didn't keep that symmetry.", "Against the structure on which the magnetic orders were first compared, the lowest one's relaxation strains the crystal by up to 2.9% and shifts atoms by up to 0.11 Å."]}, "run_times": {"this_property": ["r²SCAN relaxation in a fixed cell, 7 runs (12 atoms, 480 k-points, spin-polarised): from 33 s (1 step) to 1.7 min (5 steps) on 16 vCPUs (AMD EPYC), summing to 8.7 min."]}}